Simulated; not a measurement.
{"formula": "Sr2Cd(BO3)2", "space_group": "C2/m", "property": "electric field gradients and quadrupole couplings", "method": {"name": "r²SCAN", "program": "dft", "known_error": "In our tests on 74 crystals, 83 quadrupole couplings of various elements lay typically 10% from the measured ones, and within 25% four times in five, though small ones can be far off."}, "notes": ["The gradients are for atoms at rest. Vzz is the tensor's principal value of largest size. A coupling is the size of eQVzz/h, for the isotope's tabulated quadrupole moment Q (Stone, IAEA, INDC(NDS)-0833, 2021). A site's number counts its element's sites in the structure's order.", "The remaining notes are on the crystal's structure and ground state.", "The gap in r²SCAN is typically 20 to 30% too narrow, by our tests."], "caution": "Some of these results are doubtful; see the notes after them.", "structure": {"cell": {"a": 9.296, "b": 5.224, "c": 6.36, "beta": 118.34}, "sites": [["Sr", "4i", 0.2047, 0, 0.6886], ["Cd", "2a", 0, 0, 0], ["B", "4i", 0.4532, 0, 0.2495], ["O", "4i", 0.2867, 0, 0.151], ["O", "8j", 0.0412, 0.273, 0.2978]], "relaxed_in": "r²SCAN", "starting_structure": "a calculated one, made by putting other elements into a structure from the Materials Project or the Crystallography Open Database and relaxing it with the learned potential PET-OMat"}, "values": {"sites": {"Sr": {"Vzz_1e21_V_per_m2": 3.06, "asymmetry": 0.0, "isotope": "87Sr", "quadrupole_coupling_size_MHz": 22.6, "highest_NQR_line_MHz": 3.77}, "Cd": {"Vzz_1e21_V_per_m2": 8.42, "asymmetry": 0.96}, "B": {"Vzz_1e21_V_per_m2": 2.67, "asymmetry": 0.1, "Vzz_axis": "at 89° to its shortest bond (to O)", "isotope": "11B", "quadrupole_coupling_size_MHz": 2.62, "highest_NQR_line_MHz": 1.31}, "O1": {"Vzz_1e21_V_per_m2": -6.85, "asymmetry": 0.84, "isotope": "17O", "quadrupole_coupling_size_MHz": 4.24, "highest_NQR_line_MHz": 1.15}, "O2": {"Vzz_1e21_V_per_m2": -6.36, "asymmetry": 0.5, "isotope": "17O", "quadrupole_coupling_size_MHz": 3.93, "highest_NQR_line_MHz": 1.13}}}, "ground_state": {"method": "r²SCAN", "program": "dft", "energy_above_hull_meV_per_atom": 0, "magnetic_order": "none"}, "notes_on_the_results": {"notes": ["By Löwdin's projections, B's p orbital along the axis of Vzz holds 0.56 electrons, and the two across it 0.65 each on average. These counts move charge from anions to cations, so they compare only between sites with like neighbours, and to about 0.03 electron. In our tests an imbalance of under 0.2 electron followed the gradient poorly.", "Where the asymmetry is near 1, Vzz's sign and axis say little."]}, "run_times": {"this_property": ["r²SCAN single point with electric field gradients (11 atoms, 288 k-points): 21 s on 4 vCPUs (Intel Xeon).", "r²SCAN single point (11 atoms, 288 k-points): 26 s on 4 vCPUs (Intel Xeon).", "Together these used 3.1 vCPU-minutes."]}}